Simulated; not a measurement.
{"formula": "Li2TbSbSe4", "space_group": "P2/m", "property": "relaxed structure and formation energy", "method": {"name": "r²SCAN", "program": "our DFT code", "known_error": "On compounds of trivalent lanthanides with 4f in the core in our tests, it missed measured volumes by 1.5% and five formation enthalpies by 0.1 eV per atom on average. Its competing phases and elements may have used any of our builds. Put on one zero, their energies agreed within 0.13 meV per atom in nine of ten, but about one magnetic run in fifty ended in another state."}, "notes": ["A learned potential took the relaxation's first steps, and DFT finished it. No distortion of lower symmetry was looked for, except any that an order of spins or orbitals brings, so the crystal may be unstable against one.", "The values with spin–orbit coupling rest on a further run, with no atom moved. All the others leave it out.", "The hull is built from a list of measured and predicted phases of these elements, in the same method. Most of those were relaxed by a learned potential and then loosely by DFT, which in a few left the potential's cell as it was.", "A label such as Li1 counts that element's sites, in the structure's order.", "The formation energy is relative to bcc Li, hcp Tb (taken without spin, though weak 5d moments would lower that metal by about 20 meV per atom in r²SCAN with 4f frozen), rhombohedral Sb and trigonal Se.", "Our list of phases has no other structure of this formula, so none was compared.", "Tb is calculated as trivalent, with its 4f electrons held in the core, so their moment and levels are left out. Its PAW file is pslibrary's, regenerated with an added f projector that was set by agreement with VASP.", "Holding 4f in the core leaves false steps in formation energy from one lanthanide to the next. The energy above the hull mostly cancels these steps. A frozen 4f shell overstates the lanthanides' contraction. In our r²SCAN tests against measured cells, insulators' volumes were typically 2% too large with Pr or Nd and 1 to 2% too small with Dy to Tm, against 0.5% too large with Y, La or Lu.", "The gap in r²SCAN is typically 20 to 30% too narrow, by our tests.", "Its values with spin–orbit coupling are our DFT code's without it, plus the changes that VASP finds in r²SCAN, since our DFT code can't add it with our PAW files that hold 4f electrons in the core."], "structure": {"cell": {"a": 6.916, "b": 4.058, "c": 7.074, "beta": 109.92}, "sites": [["Li", "1a", 0, 0, 0], ["Li", "1f", 0, 0.5, 0.5], ["Tb", "1e", 0.5, 0.5, 0], ["Sb", "1g", 0.5, 0, 0.5], ["Se", "2m", 0.2476, 0, 0.7478], ["Se", "2n", 0.2448, 0.5, 0.2473]], "relaxed_in": "r²SCAN", "before_relaxation": {"source": "a calculated one from the Alexandria database", "space_group": "P2/m", "cell": {"a": 6.923, "b": 4.079, "c": 7.101, "beta": 109.96}, "sites": [["Li", "1a", 0, 0, 0], ["Li", "1f", 0, 0.5, 0.5], ["Tb", "1e", 0.5, 0.5, 0], ["Sb", "1g", 0.5, 0, 0.5], ["Se", "2m", 0.2459, 0, 0.7475], ["Se", "2n", 0.2429, 0.5, 0.2472]]}}, "values": {"formation_energy_eV_per_atom": -1.327, "energy_above_hull_meV_per_atom": 12, "band_gap_eV": 1.36, "gap_is_direct": false, "least_direct_gap_eV": 1.8, "density_g_per_cm3": 5.43, "volume_Å3_per_atom": 23.33, "magnetic_order_without_4f_moments": "none", "formation_energy_with_spin_orbit_eV_per_atom": -1.321, "band_gap_with_spin_orbit_eV": 1.31, "least_direct_gap_with_spin_orbit_eV": 1.73, "dimensions_of_bonding": 3, "is_polar": false, "nearest_neighbours_Å": {"Li–Se": 2.83, "Sb–Se": 2.86, "Tb–Se": 2.87}, "neighbours": {"Li1": "6 Se (4 at 2.83 and 2 at 2.86 Å) [LiSe₆ octahedron]", "Li2": "6 Se (4 at 2.84 and 2 at 2.85 Å) [LiSe₆ octahedron]", "Tb": "6 Se (4 at 2.87 and 2 at 2.88 Å) [TbSe₆ octahedron]", "Sb": "6 Se (2 at 2.86 and 4 at 2.88 Å) [SbSe₆ octahedron]", "Se1": "3 Li (2 at 2.84 and 1 at 2.86 Å), 1 Sb at 2.86 Å and 2 Tb at 2.87 Å", "Se2": "3 Li (2 at 2.83 and 1 at 2.85 Å), 2 Sb at 2.88 Å and 1 Tb at 2.88 Å"}, "lowest_mixture_of_other_formulas": [{"formula": "LiSbSe2", "space_group": "C2/c", "share_of_atoms": 0.5, "formation_energy_eV_per_atom": -0.718, "structure_is_by_analogy": true}, {"formula": "LiTbSe2", "space_group": "R-3m", "share_of_atoms": 0.5, "formation_energy_eV_per_atom": -1.961, "structure_is_from": "the Materials Project"}], "energy_above_that_mixture_meV_per_atom": 12}, "notes_on_the_results": {"notes": ["Through its 6 Se, Li1 shares edges with 6 Li, 4 Tb and 2 Sb, and corners with 6 Sb. Through its 6 Se, Li2 shares edges with 6 Li, 2 Tb and 4 Sb, and corners with 6 Tb. Through its 6 Se, Tb shares edges with 6 Li, 2 Tb and 4 Sb, and corners with 6 Li. Through its 6 Se, Sb shares edges with 6 Li, 4 Tb and 2 Sb, and corners with 6 Li.", "No moments survive from a start with parallel spins.", "The band gap is indirect, from the zone-boundary point k = (0, 0.5, 0) to the zone-boundary point k = (0.5, 0, 0). The least direct gap lies at the zone-boundary point k = (0, 0, 0.5). Here k is in the reciprocal axes of the conventional cell.", "In VASP's r²SCAN, the gap with spin–orbit coupling is 1.31 eV, against 1.36 eV without it."]}, "run_times": {"relaxation_and_ground_state": ["The learned potential PET-OMat, first guess at the structure, which DFT may not use (8 atoms): 12 s on 4 vCPUs (AMD EPYC).", "Our DFT code, r²SCAN single point, 2 runs (8 atoms): 12 s (54 k-points, spin-polarised) and 18 s (224 k-points) on 4 vCPUs (Intel Xeon).", "Our DFT code, r²SCAN relaxation (8 atoms, 54 k-points, 5 steps): 19 s on 4 vCPUs (Intel Xeon).", "Our DFT code, r²SCAN single point with band energies, 2 runs (8 atoms, 54 k-points): 15 s (bands at 45 k-points) and 23 s (bands at 115 k-points) on 4 vCPUs (Intel Xeon)."]}}